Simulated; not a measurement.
{"formula": "TaFe5Al4", "space_group": "P4/mmm", "property": "plasma frequency and Fermi velocity", "method": {"name": "r²SCAN", "program": "The DFT code and BoltzTraP2 26.3.1", "known_error": "In our tests on 28 metals, its plasma frequencies missed the measured ones by 13% in the median and were mostly too high, most of all in the magnets Fe and FeSn, at 1.7 and 2.6 times the measured."}, "notes": ["BoltzTraP2 interpolated the bands from 2530 irreducible k-points. The sums over the Fermi surface are at 300 K, without spin–orbit coupling, averaged over magnetic domains. The plasma frequency is Drude's, unscreened. All electrons are taken to have one mean free path λ, which isn't calculated. Correlations that make electrons heavier are left out.", "These are the figures of the magnetic order that is given, and can change much with that order.", "The remaining notes are on the crystal's structure and ground state.", "r²SCAN puts the magnetic metals Cr, Fe and Co too low in energy beside many of their compounds, so one that has been made can seem unstable, most of all where that element is among its competing phases.", "r²SCAN can give a metal moments that are too large, or that the real one lacks, and can choose the wrong order."], "caution": "The crystal's structure or ground state is in some doubt; see the notes after the results.", "structure": {"cell": {"a": 3.031, "c": 13.894}, "sites": [["Ta", "1a", 0, 0, 0], ["Fe", "1d", 0.5, 0.5, 0.5], ["Fe", "2h", 0.5, 0.5, 0.107], ["Fe", "2h", 0.5, 0.5, 0.3105], ["Al", "2g", 0, 0, 0.2068], ["Al", "2g", 0, 0, 0.4032]], "relaxed_in": "r²SCAN", "starting_structure": "a calculated one from the Alexandria database"}, "values": {"plasma_frequency_eV": 2.17, "rms_fermi_velocity_1e5_m_per_s": 2.6, "resistivity_times_mean_free_path_1e-16_ohm_m2": 30.0, "lowest_plasma_frequency_eV": 1.69, "highest_plasma_frequency_eV": 2.37, "resistivity_times_mean_free_path_along_best_axis_1e-16_ohm_m2": 25.9, "resistivity_times_mean_free_path_along_worst_axis_1e-16_ohm_m2": 44.4}, "ground_state": {"method": "r²SCAN", "program": "dft", "energy_above_hull_meV_per_atom": 89, "magnetic_order": "antiferromagnetic"}, "notes_on_the_results": {"notes": ["The plasma frequency is 2.37 eV in the ab plane and 1.69 along c, with a root mean square of 2.17. On their own k-mesh, these sums have 0.34 states per eV and atom at the Fermi level.", "The resistivity times λ is 25.9 × 10⁻¹⁶ Ω m² in the ab plane and 44.4 along c, with a harmonic mean of 30.0.", "The remaining notes are on the crystal's structure and ground state.", "In its magnetic order, a distortion strains the crystal by up to 1.7%, which is averaged out in the structure that is given."]}, "run_times": {"this_property": ["r²SCAN single point with band energies, 17 runs (20 atoms, 384 k-points, spin-polarised): from 52 s (bands at 362 k-points) to 2.5 min (bands at 320 k-points) on 16 vCPUs (Intel Xeon), summing to 29 min.", "BoltzTraP2, band interpolation and Boltzmann transport, 5 runs (20 atoms, 22 bands): from 3 s (70 irreducible k-points) to 38 s (2,530 irreducible k-points) on 4 vCPUs (AMD EPYC), summing to 58 s.", "Together these used 7.8 vCPU-hours."]}}